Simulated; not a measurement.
{"formula": "V4Cr3Fe", "space_group": "P4/mmm", "property": "plasma frequency and Fermi velocity", "method": {"name": "r²SCAN", "program": "The DFT code and BoltzTraP2 26.3.1", "known_error": "In our tests on 28 metals, its plasma frequencies missed the measured ones by 13% in the median and were mostly too high, most of all in the magnets Fe and FeSn, at 1.7 and 2.6 times the measured."}, "notes": ["BoltzTraP2 interpolated the bands from 189 irreducible k-points. The sums over the Fermi surface are at 300 K, without spin–orbit coupling. The plasma frequency is Drude's, unscreened. All electrons are taken to have one mean free path λ, which isn't calculated. Correlations that make electrons heavier are left out.", "These are the figures of the magnetic order that is given, and can change much with that order.", "The remaining notes are on the crystal's structure and ground state.", "r²SCAN puts the magnetic metals Cr, Fe and Co too low in energy beside many of their compounds, so one that has been made can seem unstable, most of all where that element is among its competing phases.", "r²SCAN can give a metal moments that are too large, or that the real one lacks, and can choose the wrong order."], "values": {"plasma_frequency_eV": 4.83, "rms_fermi_velocity_1e5_m_per_s": 4.23, "resistivity_times_mean_free_path_1e-16_ohm_m2": 10.2, "lowest_plasma_frequency_eV": 4.71, "highest_plasma_frequency_eV": 5.06, "resistivity_times_mean_free_path_along_best_axis_1e-16_ohm_m2": 9.93, "resistivity_times_mean_free_path_along_worst_axis_1e-16_ohm_m2": 10.4, "spin_polarisation_of_current_percent": -42}, "structure": {"cell": {"a": 4.147, "c": 5.864}, "sites": [["V", "4i", 0, 0.5, 0.2496], ["Cr", "1a", 0, 0, 0], ["Cr", "1b", 0, 0, 0.5], ["Cr", "1c", 0.5, 0.5, 0], ["Fe", "1d", 0.5, 0.5, 0.5]], "relaxed_in": "r²SCAN", "starting_structure": "a calculated one from the Alexandria database"}, "ground_state": {"method": "r²SCAN", "program": "dft", "energy_above_hull_meV_per_atom": 4, "magnetic_order": "ferrimagnetic"}, "notes_on_the_results": {"notes": ["The plasma frequency is 4.71 eV in the ab plane and 5.06 along c, with a root mean square of 4.83.", "The resistivity times λ is 10.4 × 10⁻¹⁶ Ω m² in the ab plane and 9.93 along c, with a harmonic mean of 10.2.", "The mean plasma frequency is 2.60 eV for the majority spin and 4.07 eV for the minority spin, which add in squares. In these sums the two spins have 0.14 and 0.49 states per eV and atom, with root-mean-square velocities of 4.82 and 4.05 × 10⁵ m/s. With one relaxation time, the current's spin polarisation is 42%, in favour of the minority spin."]}, "run_times": {"this_property": ["r²SCAN single point with band energies, 3 runs (8 atoms, 864 k-points, spin-polarised): from 11 s (bands at 84 k-points) to 20 s (bands at 320 k-points) on 16 vCPUs (AMD EPYC), summing to 44 s.", "BoltzTraP2, band interpolation and Boltzmann transport, 2 runs (8 atoms): 14 s (18 bands, 84 irreducible k-points) and 14 s (17 bands, 189 irreducible k-points) on 4 vCPUs (AMD EPYC).", "Together these used 14 vCPU-minutes."]}}